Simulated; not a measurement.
{"formula": "LaHg3", "space_group": "P6_3/mmc", "property": "Bader charges", "method": {"name": "r²SCAN, with Bader's analysis of the density", "program": "our DFT code", "known_error": "In our tests on over 100 crystals, our DFT code's and VASP's mean charges of an element differed by 0.01 e in the median, and by about 0.3 e at most, in perchlorates, where our DFT code's match a calculation with all the electrons."}, "notes": ["A Bader charge is not an oxidation state: in a salt it's usually smaller, and in an alloy it also counts how the atoms share the space.", "Our own script averages the atoms' charges, and gives any maximum of the density on a bond between two like atoms of a non-metal or metalloid to those atoms.", "Electrons between the atoms, as in an electride, count as an atom's unless the density has a maximum there.", "The values leave out spin–orbit coupling."], "caution": "The crystal's structure or ground state is in some doubt; see the notes after the results.", "structure": {"cell": {"a": 6.905, "c": 5.028}, "sites": [["La", "2c", "1/3", "2/3", 0.25], ["Hg", "6h", 0.8402, 0.6804, 0.25]], "relaxed_in": "r²SCAN", "starting_structure": "a calculated one from the Materials Project"}, "values": {"mean_charges_e": {"La": 1.56, "Hg": -0.52}, "mean_basin_volumes_Å3": {"La": 22.8, "Hg": 27.0}}, "ground_state": {"method": "r²SCAN", "program": "our DFT code", "energy_above_hull_meV_per_atom": 0, "magnetic_order": "none"}, "notes_on_the_results": {"notes": ["The remaining notes are on the crystal's structure and ground state.", "Only estimates put some other structures of this formula higher, so one may still be lower. They rest partly on a stored DFT result in VASP's r²SCAN, shifted by a fit to the scale of our DFT code's r²SCAN, and partly on a structure that a learned potential relaxed, and DFT didn't."]}, "run_times": {"this_property": ["Our DFT code, r²SCAN single point with Bader charges (8 atoms, 490 k-points): 19 s on 4 vCPUs (AMD EPYC)."]}}